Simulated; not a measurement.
{"formula": "CaCoRuO6", "space_group": "P312", "property": "Mössbauer parameters", "of": {"nucleus": "99Ru"}, "method": {"name": "r²SCAN", "program": "dft", "known_error": "In our tests its isomer shifts missed 11 measured ones by 0.06 mm/s on average, of a range of 1.9."}, "notes": ["The parameters are for atoms at rest. Velocities are for the γ ray of 89.4 keV. They are calculated without the U, on the structure and in the magnetic order that r²SCAN+U gave. The coupling is eQVzz, for the excited level's tabulated quadrupole moment Q of +231 mb (Stone, IAEA, INDC(NDS)-0833, 2021).", "The hyperfine field rests on the calculated magnetic order, leaves out its orbital and dipolar parts, which can be as large, and isn't given as a value. In our tests on two oxides, with parallel spins, it was 0.9 and 2.9 times the measured one.", "The isomer shift is against Ru metal, from the density at the nucleus by a straight line that is fitted to the measured shifts of 11 sites. Four of those are complex ions, which we calculated in salts of our own choice. We haven't compared this nucleus's calculated couplings with measured ones.", "The gradients are those of the magnetic state, whose order, uneven filling of the orbitals or slight distortion can give a site a gradient or an asymmetry that the structure's symmetry forbids.", "The gradient at Ru depends on how its open d shell is filled, which spin–orbit coupling, left out here, can change. In our tests on four salts of Fe with nearly degenerate d orbitals, the splittings were mostly 1.6 to 3 times too large.", "The remaining notes are on the crystal's structure and ground state.", "r²SCAN+U can choose the wrong magnetic order, or give one to a crystal that really has none."], "caution": "The crystal's structure or ground state is in some doubt; see the notes after the results.", "values": {"sites": {"Ru": {"isomer_shift_mm_per_s": 0.43, "quadrupole_coupling_mm_per_s": -0.46, "Vzz_1e21_V_per_m2": -5.89, "asymmetry": 0.03, "Vzz_axis": "along c", "contact_hyperfine_field_T": null}}}, "structure": {"cell": {"a": 4.986, "c": 4.964}, "sites": [["Ca", "1a", 0, 0, 0], ["Co", "1d", "1/3", "2/3", 0.5], ["Ru", "1f", "2/3", "1/3", 0.5], ["O", "6l", 0.003, 0.3816, 0.7089]], "relaxed_in": "r²SCAN+U (U = 2.3 eV on Co)", "starting_structure": "a calculated one from the Alexandria database"}, "ground_state": {"method": "r²SCAN+U", "program": "dft", "energy_above_hull_meV_per_atom": 72, "magnetic_order": "antiferromagnetic"}, "notes_on_the_results": {"notes": ["At Ru the calculation gives a contact hyperfine field of size 17.9 T.", "By Löwdin's projections, Ru's d orbitals hold 5.89 electrons, and dxy + dx²−y² − (dxz + dyz)/2 − dz² is −0.14, with z along the axis of Vzz. These counts move charge from anions to cations, so they compare only between sites with like neighbours, and to about 0.03 electron. A positive imbalance makes Vzz more positive, but uneven p orbitals, which aren't counted, often outweigh it.", "The remaining notes are on the crystal's structure and ground state.", "The crystal has moments on Ru, which has no U, and in our tests on such compounds so narrow a gap in r²SCAN+U was typically a seventh of HSE06's.", "The ground state leaves out spin–orbit coupling, which is strong on Ru, and can change or remove the moments, and with them the order and any gap."]}, "run_times": {"this_property": ["r²SCAN single point (18 atoms, 45 k-points, spin-polarised): 63 s on 4 vCPUs (AMD EPYC).", "r²SCAN single point, 2 runs (18 atoms, 196 k-points, spin-polarised): 68 to 71 s each on 16 vCPUs (AMD EPYC).", "r²SCAN single point with electric field gradients (18 atoms, 196 k-points, spin-polarised): 74 s on 16 vCPUs (AMD EPYC).", "Together these used 61 vCPU-minutes."]}}